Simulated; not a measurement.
{"formula": "Al2SiO5", "space_group": "P-1", "property": "phonon spectrum", "method": {"name": "harmonic phonons by finite displacements in r²SCAN", "program": "The DFT code for the forces and phonopy 4.13 for the interpolation, with our own scripts for the force constants and sums", "known_error": "In our tests of r²SCAN on insulators without moments, the highest optical frequency at Γ, without any longitudinal shift, was typically 1.3% from the measured one (91 crystals) and the entropy at 298 K 1.2% (62), with nine in ten within about 6 and 4%, but one soft polar mode was 30% too low."}, "notes": ["The force constants are from frozen waves at 8 distinct wavevectors, on a superlattice that is at least 11 Å across.", "The LO–TO splitting is from Born charges and ε∞ found by perturbation theory with r²SCAN.", "The optical frequencies at Γ are without the shift of the longitudinal modes.", "The sums over the modes are given whether or not the crystal survives to each temperature, and leave out anharmonicity and thermal expansion.", "An instability between the calculated wavevectors could be missed, as could a weak one to a uniform strain.", "The Debye temperature is that of a Debye spectrum with the same mean frequency, and can lie far from the usual one, which rests on the sound waves.", "The dispersion's lines are in the reciprocal axes of the conventional cell, and run from Γ up to the wave that doubles the primitive cell. A point with * is interpolated, which is least sure for the lowest branches, and can make a real mode imaginary. At ζ = 0 the longitudinal modes have their shift for that direction. Only the lowest and the highest modes are listed, and … stands for the rest.", "Wavevectors q are in the reciprocal axes of the conventional cell.", "The remaining notes are on the crystal's structure and ground state.", "The gap in r²SCAN is typically 20 to 30% too narrow, by our tests."], "values": {"has_imaginary_modes": false, "highest_frequency_cm-1": 1094, "optical_frequencies_at_gamma_cm-1": [179, 207, 227, 235, 245, 246, 251, 257, 278, 278, 291, 292, 295, 302, 308, 317, 318, 327, 329, 342, 342, 355, 361, 374, 374, 378, 382, 386, 386, 388, 394, 402, 405, 420, 426, 437, 440, 440, 446, 450, 456, 464, 467, 488, 488, 494, 497, 508, 513, 516, 521, 530, 540, 544, 547, 564, 564, 569, 573, 587, 588, 604, 607, 619, 627, 630, 638, 638, 656, 658, 670, 674, 688, 689, 706, 727, 734, 878, 883, 892, 903, 908, 918, 918, 938, 938, 946, 947, 951, 960, 980, 1001, 1021], "highest_longitudinal_frequency_at_gamma_cm-1": 1093, "frequencies_at_zone_boundary_cm-1": {"q = (0, 1/2, 0)": [115, 120, 135, 159, 209, 224, 236, 238, 242, 250, 252, 264, 271, 281, 287, 290, 298, 308, 321, 322, 333, 334, 336, 339, 350, 351, 356, 371, 378, 383, 384, 391, 394, 399, 404, 418, 419, 423, 428, 439, 444, 450, 455, 460, 465, 470, 478, 492, 499, 506, 513, 516, 524, 531, 542, 543, 552, 558, 563, 567, 573, 582, 583, 600, 615, 621, 624, 625, 634, 634, 653, 653, 658, 665, 681, 687, 720, 727, 730, 740, 885, 885, 899, 901, 915, 924, 935, 937, 948, 950, 952, 962, 967, 996, 1003, 1055], "q = (0, 0, 1/2)": [122, 131, 143, 146, 199, 212, 212, 212, 231, 248, 250, 261, 262, 278, 288, 295, 300, 307, 322, 326, 333, 334, 336, 338, 344, 351, 369, 374, 379, 386, 391, 398, 404, 408, 414, 419, 420, 429, 430, 439, 446, 446, 459, 460, 474, 475, 477, 494, 497, 502, 511, 515, 518, 523, 538, 539, 544, 546, 551, 569, 580, 585, 593, 598, 600, 617, 620, 626, 633, 646, 647, 654, 668, 674, 680, 690, 699, 708, 747, 748, 884, 891, 901, 906, 911, 919, 920, 938, 945, 946, 950, 955, 958, 970, 1045, 1083], "q = (0, 1/2, 1/2)": [153, 162, 163, 168, 174, 200, 201, 226, 249, 250, 255, 262, 271, 292, 295, 298, 301, 304, 314, 321, 322, 324, 336, 336, 346, 348, 353, 366, 367, 377, 385, 389, 400, 401, 410, 412, 420, 429, 439, 444, 444, 448, 456, 461, 468, 478, 487, 488, 493, 503, 510, 518, 518, 524, 536, 538, 550, 560, 565, 565, 571, 585, 588, 606, 612, 617, 627, 628, 636, 640, 649, 658, 662, 670, 676, 686, 692, 704, 768, 776, 880, 888, 890, 900, 910, 924, 925, 929, 943, 944, 945, 947, 977, 984, 1038, 1071], "q = (1/2, 0, 0)": [156, 157, 193, 195, 222, 235, 237, 247, 261, 262, 267, 268, 276, 281, 286, 299, 304, 313, 321, 324, 328, 337, 341, 350, 358, 361, 368, 371, 379, 383, 384, 394, 395, 408, 410, 415, 423, 427, 431, 436, 437, 450, 451, 464, 467, 488, 493, 498, 498, 510, 513, 517, 521, 529, 539, 545, 549, 550, 555, 563, 570, 572, 574, 596, 599, 605, 606, 611, 620, 648, 651, 657, 660, 663, 674, 678, 711, 721, 734, 744, 876, 896, 899, 905, 905, 914, 922, 924, 933, 945, 960, 970, 988, 994, 1037, 1049], "q = (1/2, 0, 1/2)": [175, 184, 186, 194, 199, 211, 222, 232, 233, 262, 263, 269, 291, 294, 296, 298, 314, 314, 318, 325, 329, 341, 344, 352, 357, 358, 368, 376, 385, 393, 400, 400, 407, 411, 419, 421, 426, 427, 430, 434, 438, 440, 453, 453, 457, 467, 467, 486, 488, 500, 516, 518, 523, 525, 531, 539, 550, 556, 568, 573, 580, 584, 588, 588, 590, 603, 611, 614, 617, 628, 644, 646, 660, 674, 677, 687, 709, 720, 738, 744, 887, 896, 904, 910, 915, 918, 921, 923, 931, 936, 944, 953, 999, 1022, 1023, 1047], "q = (1/2, 1/2, 1/2)": [178, 193, 211, 218, 221, 226, 231, 238, 247, 251, 253, 271, 271, 284, 290, 291, 304, 310, 314, 319, 325, 330, 337, 339, 350, 356, 360, 379, 389, 391, 398, 403, 415, 420, 420, 425, 426, 430, 437, 439, 441, 442, 450, 462, 465, 473, 485, 487, 497, 506, 514, 518, 521, 529, 534, 536, 548, 549, 553, 558, 563, 571, 586, 593, 598, 607, 609, 616, 623, 627, 633, 655, 662, 673, 681, 683, 709, 716, 744, 752, 875, 891, 897, 899, 920, 924, 928, 928, 934, 941, 944, 953, 1003, 1015, 1021, 1045], "q = (1/2, 1/2, 0)": [183, 199, 201, 204, 220, 228, 233, 235, 250, 251, 269, 270, 278, 284, 296, 298, 305, 309, 311, 319, 324, 335, 337, 347, 357, 365, 368, 368, 375, 384, 387, 393, 400, 415, 417, 418, 419, 423, 424, 443, 453, 453, 462, 468, 478, 488, 488, 495, 496, 504, 518, 520, 520, 535, 536, 545, 546, 553, 556, 557, 558, 570, 577, 582, 586, 590, 607, 616, 618, 642, 646, 653, 678, 678, 679, 680, 713, 714, 728, 737, 888, 890, 898, 899, 905, 914, 922, 926, 935, 945, 952, 974, 1007, 1008, 1020, 1038]}, "dispersion_cm-1": {"(ζ, 0, 0)": {"ζ = 0": [0, 0, 0, 179, 207, 227, 237, 245, 246, 251, 257, 278, 279, 291, 292, 295, 302, "…", 960, 979, 1001, 1017, 1068], "ζ = 1/4*": [78, 103, 150, 211, 213, 228, 238, 245, 250, 259, 260, 268, 281, 284, 293, "…", 968, 986, 1004, 1016, 1062], "ζ = 1/2": [156, 157, 193, 195, 222, 235, 237, 247, 261, 262, 267, 268, 276, 281, 286, "…", 970, 988, 994, 1037, 1049]}, "(0, ζ, 0)": {"ζ = 0": [0, 0, 0, 179, 207, 227, 235, 245, 246, 251, 257, 278, 278, 291, 292, 296, 302, "…", 960, 967, 1001, 1002, 1057], "ζ = 1/4*": [61, 74, 126, 160, 212, 214, 230, 235, 244, 246, 256, 274, 280, 288, 291, "…", 963, 965, 998, 1004, 1056], "ζ = 1/2": [115, 120, 135, 159, 209, 224, 236, 238, 242, 249, 252, 264, 271, 281, 287, "…", 962, 967, 996, 1003, 1055]}, "(0, 0, ζ)": {"ζ = 0": [0, 0, 0, 179, 207, 227, 237, 245, 247, 251, 257, 278, 278, 291, 292, 297, 302, "…", 954, 960, 1001, 1014, 1092], "ζ = 1/4*": [65, 75, 111, 181, 185, 204, 226, 237, 244, 246, 262, 266, 280, 291, 295, "…", 954, 958, 982, 1033, 1088], "ζ = 1/2": [122, 131, 143, 146, 199, 212, 212, 212, 231, 248, 250, 261, 262, 278, 288, "…", 955, 958, 970, 1045, 1083]}}, "density_of_states": {"bin_width_cm-1": 100, "percent_of_modes": [0, 4, 13, 17, 17, 16, 12, 4, 3, 11, 3]}, "mean_frequency_cm-1": 529, "mean_frequency_by_element_cm-1": {"Al": 427, "Si": 601, "O": 556}, "debye_temperature_of_the_mean_frequency_K": 1015, "widest_gap_cm-1": 96, "branch_groups": [{"branches": 80, "range_cm-1": [0, 779], "kinetic_energy_percent": {"O": 61, "Al": 29}}, {"branches": 16, "range_cm-1": [875, 1094], "kinetic_energy_percent": {"O": 71, "Si": 26}}], "zero_point_energy_meV_per_atom": 98.4, "vibrational_free_energy_meV_per_atom": {"50 K": 98, "100 K": 98, "200 K": 95, "298 K": 87, "600 K": 33, "1000 K": -90}, "vibrational_entropy_J_per_K_mol_atoms": {"50 K": 0.1, "100 K": 1.1, "200 K": 5.4, "298 K": 10.4, "600 K": 23.5, "1000 K": 35.1}, "isochoric_heat_capacity_J_per_K_mol_atoms": {"50 K": 0.4, "100 K": 3.0, "200 K": 10.1, "298 K": 15.1, "600 K": 21.5, "1000 K": 23.6}, "isochoric_specific_heat_at_298_K_J_per_g_K": 0.748, "mean_on_site_force_constant_N_per_m": {"Al": 338, "Si": 737, "O": 341}, "rms_displacement_along_one_axis_at_298_K_Å": {"Al": 0.057, "Si": 0.05, "O": 0.061}, "rms_displacement_along_one_axis_at_0_K_Å": {"Al": 0.042, "Si": 0.037, "O": 0.048}, "rms_displacement_by_axis_at_298_K_Å": {"Al": {"a": 0.056, "b": 0.058, "c": 0.056}, "Si": {"a": 0.05, "b": 0.051, "c": 0.048}, "O": {"a": 0.061, "b": 0.062, "c": 0.059}}}, "measured": ["The measured heat capacity is 15.2 J/(K·mol of atoms), at 298 K, by calorimetry (assessed by Hemingway et al., American Mineralogist, 1991).", "The measured standard entropy is 10.35 J/(K·mol of atoms), at 298 K, by calorimetry and phase equilibria (assessed by Hemingway et al., American Mineralogist, 1991).", "A measured heat capacity is at constant pressure, and so tends to lie above one at constant volume. It also includes any share of the spins and of the conduction electrons.", "A measured entropy includes any share of the spins and of the conduction electrons, and what expansion adds, which a value at a fixed volume leaves out.", "Measured on Al2SiO5 (Pnma): Debye temperature 809 K (single crystal, from elastic constants, mean sound speed from measured single-crystal elastic constants).", "Measured on Al2SiO5 (Pnma): Debye temperature 900 K (calorimetric, adiabatic calorimetry below about 20 K).", "Measured on Al2SiO5 (sillimanite, Pnma): Debye temperature 772 K (from elastic constants).", "Measured: heat capacity 122 J/(mol K), or 15.2 J/(K·mol of atoms) (kyanite, 298 K).", "Measured: heat capacity 121.7 J/(mol K) (kyanite, single crystal, 298 K).", "Measured: heat capacity 29.1 cal/(mol K) (kyanite, 300 K).", "Measured: standard entropy 20.7 cal/(mol K) (kyanite).", "Measured: standard entropy 83.81 J/(mol K) (kyanite, single crystal, 298 K).", "Measured: standard entropy 83.68 J/(mol K) (kyanite, 298.15 K)."], "structure": {"cell": {"a": 5.572, "b": 7.126, "c": 7.851, "alpha": 74, "beta": 89.98, "gamma": 78.88}, "sites": [["Al", "2i", 0.042, 0.3246, 0.296], ["Al", "2i", 0.1405, 0.9004, 0.3864], ["Al", "2i", 0.3357, 0.1115, 0.083], ["Al", "2i", 0.4504, 0.7028, 0.6988], ["Si", "2i", 0.2065, 0.7037, 0.065], ["Si", "2i", 0.3106, 0.2912, 0.6684], ["O", "2i", 0.0344, 0.2911, 0.0533], ["O", "2i", 0.0711, 0.2823, 0.5547], ["O", "2i", 0.1392, 0.8785, 0.6307], ["O", "2i", 0.1669, 0.8914, 0.1524], ["O", "2i", 0.2558, 0.4983, 0.2309], ["O", "2i", 0.2555, 0.501, 0.7249], ["O", "2i", 0.3192, 0.1223, 0.3151], ["O", "2i", 0.3711, 0.1094, 0.8532], ["O", "2i", 0.4352, 0.7167, 0.9354], ["O", "2i", 0.4549, 0.7249, 0.4546]], "relaxed_in": "r²SCAN", "starting_structure": "a measured one from the Crystallography Open Database"}, "ground_state": {"method": "r²SCAN", "program": "dft", "energy_above_hull_meV_per_atom": 0, "magnetic_order": "none"}, "notes_on_the_results": {"notes": ["The zone's boundary is listed only where a wave doubles the cell. The softest mode there has 48% of its kinetic energy on O, 33% on Al and 20% on Si, and moves the atoms mostly along a."]}, "run_times": {"this_property": ["r²SCAN single point, 433 runs: from 8 s (32 atoms, 48 k-points) to 39 s (64 atoms, 24 k-points) on 16 vCPUs (AMD EPYC), summing to 2.7 h.", "r²SCAN DFPT permittivity and Born charges with their ground state (32 atoms, 36 k-points, further k-points of its own for the field's response): 20 s on 16 vCPUs (AMD EPYC).", "phonopy, phonon spectrum and thermal properties from given force constants (32 atoms): 54 s on 4 vCPUs (Intel Xeon).", "phonopy, phonon density of states from given force constants (32 atoms): 6 s on 4 vCPUs (AMD EPYC).", "phonopy, phonon dispersion from given force constants (32 atoms): 2 s on 4 vCPUs (AMD EPYC).", "Together these used 44 vCPU-hours."]}}